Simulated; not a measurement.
{"formula": "SnO2", "space_group": "P4_2/mnm", "property": "point defect", "of": {"defect": "interstitial Sn"}, "method": {"name": "HSE06 supercell at one k-point, with the atoms held where r²SCAN left them after a search in PBEsol, and corrected for its size", "program": "VASP 6.6.1, with our DFT code for the band gap and the permittivities, and pydefect 0.10.1 for the correction", "known_error": "This sort of defect wasn't checked systematically, but donors' levels deeper than 0.1 eV were 0.3 eV from measured ones on average, and anion vacancies' 0.5 eV."}, "notes": ["Charges from +4 to 0 were calculated, in a supercell of 72 atoms whose images lie 9.5 Å apart. There, at one mean-value k-point, away from Γ, VASP relaxed 22 defect structures with PBEsol, and then, with r²SCAN, the best at each charge that the defect held. A relaxation stops, often at its first step in the second functional, once it is predicted to gain under 4 meV more in the first or 8 meV in the second, and that gain is counted. One that runs out of steps may have up to 50 meV left. The size correction (after Kumagai and Oba) uses a static permittivity of 9.6 to 11.9 by axis.", "VASP then ran HSE06 on four of the defect's structures and on the perfect cell, with the atoms held. Those are the states that were stable in r²SCAN or might become so, and the hybrid hasn't tested any other charge. The valence-band top is the perfect cell's highest level, moved by r²SCAN's step from its k-point to the true top, and the gap of 2.8 eV is HSE06's by our DFT code. These values leave out spin–orbit coupling, which hardly changes the ground state's gap.", "Each charge's spin was chosen in PBEsol, at a k-point that splits degenerate levels, so a higher one may be the true one. Only the nearest neighbours are listed, so longer bonds may be left out.", "The remaining notes are on the crystal's structure and ground state.", "The gap of an oxide of Zn, Cd, In or tetravalent Sn in r²SCAN is often half the real one."], "caution": "Some of these results are doubtful; see the notes after them.", "values": {"host_band_gap_eV": 2.84, "stable_charges": [4, 3, 2, 1, 0], "further_charges_may_be_stable": true, "transition_levels": [{"charges": "+4/+3", "above_valence_band_eV": null, "below_conduction_band_eV": null}, {"charges": "+3/+2", "above_valence_band_eV": null, "below_conduction_band_eV": null}, {"charges": "+2/+1", "above_valence_band_eV": null, "below_conduction_band_eV": null}, {"charges": "+1/0", "above_valence_band_eV": 2.82, "below_conduction_band_eV": 0.03, "kind": "shallow donor"}]}, "structure": {"cell": {"a": 4.76, "c": 3.201}, "sites": [["Sn", "2a", 0, 0, 0], ["O", "4f", 0.3059, 0.3059, 0]], "relaxed_in": "r²SCAN", "starting_structure": "a calculated one from the Materials Project"}, "ground_state": {"method": "r²SCAN", "program": "our DFT code", "energy_above_hull_meV_per_atom": 0, "magnetic_order": "none"}, "notes_on_the_results": {"notes": ["A carrier is widely spread in the hybrid. In so small a cell its exchange with itself and the size correction then make its level too deep, so that isn't settled.", "As the Fermi level rises through the gap, the defect's charge goes from +4 to +3, then +2, then +1, then 0. (+4/+3) isn't settled, and came out 2.39 eV above the valence-band top and 0.46 eV below the conduction-band bottom. (+3/+2) isn't settled, and came out 2.64 eV above the valence-band top and 0.20 eV below the conduction-band bottom. (+2/+1) is shallow: no deeper state of its electron was found, and a hydrogen-like model with a calculated band mass of 0.22 free-electron masses binds it by roughly 0.099 eV. (+1/0) is shallow: no deeper state of its electron was found, and a hydrogen-like model with a calculated band mass of 0.22 free-electron masses binds it by roughly 0.025 eV. No negative state was found to be stable in the gap.", "Counting from the valence-band top, the study from r²SCAN's energies, in the same gap, has (+4/+3) at 2.48 eV; (+3/+2) at 2.74 eV; (+2/+1) shallow, about 0.099 eV from the conduction-band bottom by a hydrogen-like model; (+1/0) shallow, about 0.025 eV from the conduction-band bottom by a hydrogen-like model.", "At a charge of +2, it has 6 O at 1.98 to 2.11 Å. At a charge of +3, with one unpaired electron, it has 6 O at 1.98 to 2.11 Å. At a charge of +4, it has 6 O at 1.97 to 2.10 Å.", "In HSE06 some of the charge is in a band at a charge of +1, so that state is left out.", "At a charge of +3 and +2 a carrier has a wide orbital, which in so small a cell gains up to 0.15 eV too much by exchange with itself, so it may be bound that much less.", "No run was made at a negative charge, since the search stops where PBEsol shows no level of the defect's own for more electrons, so such a state isn't ruled out.", "These further numbers aren't settled. A state at a charge of +1 isn't counted, since some of the charge is in a band. If it is counted, then by HSE06's own states, at +4, +3, +2 and +1, (+2/+1) lies 0.45 eV inside the conduction band. The energy of so spread an electron depends on the cell. At its one k-point, the perfect crystal's lowest empty level lies 1.02 eV above the conduction-band bottom, and the electron gains up to 0.15 eV by exchange with itself.", "A shallow level's depth isn't the hybrid's own, since the model takes its mass and permittivity from the study in r²SCAN. HSE06 often makes so wide a gap too narrow, by a few tenths of an eV or, in the widest, by over 2 eV, so levels may lie further from one edge or both than is given, and one just inside the true gap may be missed.", "The remaining notes are on the crystal's structure and ground state.", "The crystal's relaxation began in space group Pnnm with 6 atoms in the primitive cell, and ended within 0.03 Å of the higher symmetry of space group P4_2/mnm."]}, "run_times": {"this_property": ["Our DFT code, r²SCAN single point (6 atoms, 175 k-points): 5 s on 4 vCPUs (AMD EPYC).", "Our DFT code, HSE06 single point (6 atoms, 175 k-points): 10 s on 16 vCPUs (AMD EPYC).", "Our DFT code, r²SCAN single point with band energies (6 atoms, 250 k-points, bands at 4 k-points): 5 s on 4 vCPUs (AMD EPYC).", "Our DFT code, r²SCAN DFPT Γ-point phonons, permittivity and Born charges with their ground state (6 atoms, 192 k-points, further k-points of its own for the field's response): 42 s on 4 vCPUs (AMD EPYC).", "pydefect, finite-size charge corrections, 24 runs: 2 to 3 s each on 4 vCPUs, summing to 52 s.", "Its runs, timed or not, include those on the perfect crystal, and the semilocal search for the defect's structures."]}}